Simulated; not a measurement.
{"formula": "Li3Lu(BO3)2", "space_group": "P2_1/c", "property": "relaxed structure and formation energy", "method": {"name": "r²SCAN", "program": "dft", "known_error": "On oxides and halides in our tests, it missed measured formation enthalpies by 0.07 eV per atom and volumes by 1% on average. Its competing phases and elements may have used any of our builds. Put on one zero, their energies agreed within 0.13 meV per atom in nine of ten, but about one magnetic run in fifty ended in another state."}, "notes": ["A learned potential took the relaxation's first steps, and DFT finished it. No distortion of lower symmetry was looked for, except any that an order of spins or orbitals brings, so the crystal may be unstable against one.", "The hull is built from a list of measured and predicted phases of these elements, in the same method. Most of those were relaxed by a learned potential and then loosely by DFT, which in a few left the potential's cell as it was.", "A label such as Li1 counts that element's sites, in the structure's order.", "The formation energy is relative to bcc Li, hcp Lu (ferromagnetic in r²SCAN, unlike the real metal; the moments lower that metal by about 25 meV per Lu atom), α-rhombohedral B and O₂ molecules.", "Our list of phases has no other structure of this formula, so none was compared.", "The gap in r²SCAN is typically 20 to 30% too narrow, by our tests."], "values": {"formation_energy_eV_per_atom": -2.794, "energy_above_hull_meV_per_atom": 7, "cohesive_energy_eV_per_atom": 6.0, "band_gap_eV": 5.35, "gap_is_direct": false, "least_direct_gap_eV": 5.64, "density_g_per_cm3": 4.28, "volume_Å3_per_atom": 10.14, "magnetic_order": "none", "dimensions_of_bonding": 3, "is_polar": false, "nearest_neighbours_Å": {"B–O": 1.37, "Li–O": 1.89, "Lu–O": 2.2}, "neighbours": {"Li1": "6 O (2 at 2.00, 2 at 2.15 and 2 at 2.80 Å)", "Li2": "4 O at 1.89 to 2.11 Å [LiO₄ tetrahedron, uneven bonds, angles 95 to 124°]", "Lu": "6 O (2 at 2.20, 2 at 2.21 and 2 at 2.22 Å) [LuO₆ octahedron, angles 79 to 101°]", "B": "3 O (1 at 1.37 and 2 at 1.38 Å)", "O1": "1 B at 1.37 Å, 2 Li at 1.95 and 2.00 Å and 1 Lu at 2.21 Å", "O2": "1 B at 1.38 Å, 2 Li at 1.89 and 2.15 Å and 1 Lu at 2.20 Å", "O3": "1 B at 1.38 Å, 3 Li (1 at 1.99, 1 at 2.11 and 1 at 2.80 Å) and 1 Lu at 2.22 Å"}, "shortest_distances_of_other_pairs_Å": {"Li–B": 2.67, "Li–Lu": 2.89, "Li–Li": 2.9}, "lowest_mixture_of_other_formulas": [{"formula": "Li3BO3", "space_group": "P2_1/c", "share_of_atoms": 0.583, "formation_energy_eV_per_atom": -2.42, "structure_is_from": "the Materials Project"}, {"formula": "LuBO3", "space_group": "C2/c", "share_of_atoms": 0.417, "formation_energy_eV_per_atom": -3.334, "structure_is_by_analogy": true}], "energy_above_that_mixture_meV_per_atom": 7}, "structure": {"cell": {"a": 4.788, "b": 6.111, "c": 9.512, "beta": 118.99}, "sites": [["Li", "2a", 0, 0, 0], ["Li", "4e", 0.3137, 0.2488, 0.7953], ["Lu", "2c", 0, 0, 0.5], ["B", "4e", 0.3903, 0.684, 0.3772], ["O", "4e", 0.1162, 0.7255, 0.3852], ["O", "4e", 0.3181, 0.2446, 0.9954], ["O", "4e", 0.3834, 0.578, 0.247]], "relaxed_in": "r²SCAN", "before_relaxation": {"source": "a guess, made by putting other elements into another crystal's structure, and relaxing or resizing it with learned potentials", "space_group": "P2_1/c", "cell": {"a": 4.779, "b": 6.103, "c": 9.497, "beta": 118.95}, "sites": [["Li", "2a", 0, 0, 0], ["Li", "4e", 0.313, 0.2496, 0.7952], ["Lu", "2c", 0, 0, 0.5], ["B", "4e", 0.3927, 0.6823, 0.3778], ["O", "4e", 0.1189, 0.7275, 0.3852], ["O", "4e", 0.3145, 0.2417, 0.9946], ["O", "4e", 0.3863, 0.5747, 0.2481]]}}, "notes_on_the_results": {"notes": ["Through its 6 O, Li1 shares edges with 2 Li, 2 Lu and 2 B, and corners with 4 Li (Li–O–Li 82 to 112°), 2 Lu and 2 B. Through its 4 O, Li2 shares edges with 1 Li and 1 Lu, and corners with 4 Li (Li–O–Li 82 to 139°), 2 Lu and 4 B. Through its 6 O, Lu shares edges with 4 Li, and corners with 6 Li and 6 B. Through its 3 O, B shares an edge with 1 Li, and corners with 5 Li and 3 Lu.", "The relaxed crystal is itself among the listed phases, one built by analogy with a form of Li₃ScB₂O₆.", "No moments survive from a start with parallel spins.", "The band gap is indirect, from the zone-boundary point k = (0.5, 0, 0) to Γ. The least direct gap lies at Γ. Here k is in the reciprocal axes of the conventional cell."]}, "run_times": {"relaxation_and_ground_state": ["The learned potential PET-MAD, first guess at the structure, which DFT may not use (24 atoms): 28 s on 4 vCPUs (AMD EPYC).", "r²SCAN single point (24 atoms, 40 k-points, spin-polarised): 23 s on 4 vCPUs (Intel Xeon).", "r²SCAN single point (24 atoms, 144 k-points): 9 s on 16 vCPUs (Intel Xeon).", "r²SCAN relaxation (24 atoms, 40 k-points, 5 steps): 10 s on 16 vCPUs (Intel Xeon).", "r²SCAN single point with band energies, 2 runs (24 atoms, 40 k-points): 9 s (bands at 45 k-points) and 19 s (bands at 94 k-points) on 16 vCPUs (Intel Xeon).", "Together these used 16 vCPU-minutes."]}}